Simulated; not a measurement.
{"formula": "MgHg2S3", "space_group": "Imm2", "property": "point defect", "of": {"defect": "Al on Mg's site"}, "method": {"name": "r²SCAN+rVV10 supercell at one k-point, searched from several starting structures in PBEsol, corrected for its size, and set against HSE06's band edges", "program": "VASP 6.6.1, with our DFT code for the band edges and the permittivity, and pydefect 0.10.1 for the correction"}, "notes": ["Charges from +1 to −1 were calculated, in a supercell of 48 atoms whose images lie 10.1 Å apart. There, at one mean-value k-point, away from Γ, VASP relaxed nine defect structures with PBEsol, and then, with r²SCAN+rVV10, the best at each charge that the defect held. A relaxation stops, often at its first step in the second functional, once it is predicted to gain under 4 meV more in the first or 8 meV in the second, and that gain is counted. One that runs out of steps may have up to 50 meV left. The size correction (after Kumagai and Oba) uses a static permittivity of 13.0 to 15.6 by axis.", "Only the nearest neighbours are listed, so longer bonds may be left out.", "The remaining notes are on the crystal's structure and ground state.", "Without spin–orbit coupling, a narrow gap in r²SCAN+rVV10 of a compound of Sb, Te, Hg or Tl can be too wide as well as too narrow."], "caution": "Some of these results are doubtful; see the notes after them.", "structure": {"cell": {"a": 4.125, "b": 12.313, "c": 5.781}, "sites": [["Mg", "2a", 0, 0, 0], ["Hg", "4d", 0, 0.3348, 0.0057], ["S", "2b", 0, 0.5, 0.2739], ["S", "4d", 0, 0.161, 0.2455]], "relaxed_in": "r²SCAN+rVV10", "starting_structure": "a calculated one from the Alexandria database"}, "values": {"host_band_gap_eV": 1.54, "stable_charges": [1, 0], "transition_levels": [{"charges": "+1/0", "above_valence_band_eV": 1.53, "below_conduction_band_eV": 0.01, "kind": "shallow donor"}], "formation_energy_with_fermi_level_at_valence_band_top_eV": {"+1": -1.31, "0": 0.22}, "formation_energy_with_fermi_level_in_mid_gap_eV": -0.54, "growth_for_these_energies": {"favours_the_defect": "most", "chemical_potentials_from_elements_at_0_K_eV": {"Al": -2.52, "Mg": -2.92}, "in_equilibrium_with": ["the phases into which the crystal would decompose, in its place", "elemental Hg", "solid HgS from the Materials Project", "solid MgS from the Materials Project", "solid MgAl₂S₄ from the Materials Project"]}}, "ground_state": {"method": "r²SCAN+rVV10", "program": "our DFT code", "energy_above_hull_meV_per_atom": 54, "magnetic_order": "none"}, "notes_on_the_results": {"notes": ["Aligned by the mean electrostatic potential, HSE06's valence-band top lies 0.36 eV below r²SCAN+rVV10's, and its conduction-band bottom 0.25 eV above r²SCAN+rVV10's, whose gap is 0.93 eV with the supercell's settings. These values leave out spin–orbit coupling, which narrows the ground state's gap by 0.02 eV. Unless it is said below, a deep level stays put while those edges move, so its depth changes by that edge's shift.", "The level (+1/0) is shallow: no deeper state of its electron was found by a search that began in PBEsol, and a hydrogen-like model with a calculated band mass of 0.15 free-electron masses binds it by roughly 0.01 eV.", "At a charge of +1, it has 4 S at 2.28 Å, where Mg had 4 S at 2.44 Å.", "These energies put the crystal 54 meV per atom above its competing phases of other formulas, so it is taken as level with them, which narrows the chemical potentials' range or fixes them.", "At a charge of −1 the extra electrons spread widely from each of the search's usual starting structures that settled in PBEsol, whose conduction band lies too low. So three distorted starting structures were relaxed again at a k-point where that band lies 0.56 eV higher. None gave a settled structure with those electrons localised in the gap. A DX centre isn't ruled out.", "With the Fermi level less than 1.31 eV above the valence-band top its energy is below zero, so it would form until it had pushed the Fermi level back. No growth is in equilibrium with so unstable a crystal. Its own atoms' chemical potentials are on average 0.05 eV higher than those that are used, and one element's may be many times that, which would shift the formation energies, but not the levels.", "Another form of this crystal is 1 meV per atom lower, so this one may be unstable to a distortion that this supercell can't hold."], "on_the_method": {"known_error": "Twenty donors' levels were 0.15 eV from measured ones on average, but the seven deeper than 0.1 eV were 0.4 off and the worst 1.4; formation energies were 0.5 eV off for Schottky and Frenkel pairs, nearly all in halides, and a like calculation of neutral oxygen vacancies was 0.8 eV off."}}, "run_times": {"this_property": ["Our DFT code, r²SCAN single point, 2 runs (6 atoms): 4 s (64 k-points) and 12 s (243 k-points) on 4 vCPUs (Intel Xeon 6975P-C).", "Our DFT code, r²SCAN single point with band energies (6 atoms, 144 k-points, bands at 162 k-points): 7 s on 16 vCPUs (AMD EPYC).", "Our DFT code, r²SCAN single point with band energies (6 atoms, 144 k-points, bands at 4 k-points): 7 s on 4 vCPUs (Intel Xeon Platinum 8488C).", "Our DFT code, HSE06 single point (6 atoms, 135 k-points): 48 s on 16 vCPUs (AMD EPYC).", "Our DFT code, r²SCAN single point with band energies (6 atoms, 135 k-points, bands at 4 k-points): 10 s on 4 vCPUs (AMD EPYC).", "Our DFT code, r²SCAN DFPT Γ-point phonons, permittivity and Born charges with their ground state (6 atoms, 144 k-points, 972-point k-mesh for the density and further k-points of its own for the field's response): 58 s on 16 vCPUs (AMD EPYC).", "pydefect, finite-size charge corrections, 8 runs: 3 to 4 s each on 4 vCPUs (AMD EPYC), summing to 25 s.", "Its runs, timed or not, include those on the perfect crystal, and any on an element, but not those behind its hull of competing phases."]}}